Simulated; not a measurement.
{"formula": "Ag2Hf(BO3)2", "space_group": "C2/m", "property": "Seebeck coefficient against doping and temperature", "of": {"carriers": "holes"}, "method": {"name": "Boltzmann equation at a constant relaxation time, on r²SCAN's bands with spin–orbit coupling", "program": "The DFT code and BoltzTraP2 26.3.1", "known_error": "In our only tests with gaps over 1 eV in r²SCAN, on three oxides and TiCoSb, whose gaps reach 2.2 eV, it fell short of all 14 measured coefficients, typically by a third."}, "notes": ["BoltzTraP2 interpolated the bands from 244 k-points that symmetry leaves distinct, and misses further points near the edges by about 1 meV.", "Each mass is that of one parabolic band with as many holes and the same conductivity or Seebeck coefficient.", "The values without an axis are for grains of all orientations side by side. In so low a symmetry the axes are the conductivity's principal ones, which are found anew at each doping and temperature.", "While one sign of carrier conducts, the coefficient depends on how the relaxation time changes with energy, and not on its length. The second set of values has scattering in proportion to the density of states, which in doped crystals missed measurements by more, nearly always falling short, and sometimes had the wrong sign.", "Doping only moves the Fermi level in the static crystal's bands, which is crude at 10²¹ per cm³. Phonon drag and polarons are left out, and whether the crystal can be so doped or so heated isn't calculated.", "The remaining notes are on the crystal's structure and ground state.", "r²SCAN puts Cu's and Ag's filled d levels too high, so such a compound's gap is typically 0.8 to 1.5 eV too narrow, and can close."], "caution": "Some of these results are doubtful; see the notes after them.", "structure": {"cell": {"a": 9.038, "b": 5.243, "c": 6.574, "beta": 123.99}, "sites": [["Ag", "4i", 0.1891, 0, 0.6345], ["Hf", "2a", 0, 0, 0], ["B", "4i", 0.4357, 0, 0.2233], ["O", "4i", 0.2727, 0, 0.1878], ["O", "8j", 0.0218, 0.2746, 0.2434]], "relaxed_in": "r²SCAN", "starting_structure": "a calculated one from the Alexandria database"}, "values": {"net_doping_per_cm3": [1e+18, 1e+19, 1e+20, 1e+21], "seebeck_coefficient_microvolt_per_K": {"300 K": [667, 469, 274, 105], "600 K": [770, 571, 374, 190], "900 K": [827, 629, 431, 238]}, "seebeck_coefficient_with_scattering_by_density_of_states_microvolt_per_K": {"300 K": [607, 409, 217, 49], "600 K": [699, 500, 303, 115], "900 K": [751, 560, 362, 169]}, "seebeck_coefficient_by_axis_microvolt_per_K": {"best conducting": {"300 K": [664, 466, 271, 95], "600 K": [752, 553, 356, 168], "900 K": [804, 606, 408, 214]}, "second": {"300 K": [681, 483, 289, 126], "600 K": [802, 604, 408, 225], "900 K": [859, 660, 463, 269]}, "third": {"300 K": [653, 455, 261, 104], "600 K": [768, 569, 373, 191], "900 K": [824, 626, 428, 236]}}, "conductivity_over_relaxation_time_1e18_per_ohm_m_s": {"300 K": [0.012, 0.12, 1.2, 9.6], "600 K": [0.0079, 0.079, 0.78, 6.8], "900 K": [0.0056, 0.056, 0.55, 5.1]}, "conductivity_over_relaxation_time_by_axis_1e18_per_ohm_m_s": {"best conducting": {"300 K": [0.022, 0.22, 2.1, 17], "600 K": [0.013, 0.13, 1.3, 11], "900 K": [0.0085, 0.085, 0.84, 7.5]}, "second": {"300 K": [0.0092, 0.092, 0.92, 8.4], "600 K": [0.0075, 0.075, 0.74, 7.0], "900 K": [0.0062, 0.061, 0.61, 5.9]}, "third": {"300 K": [0.0046, 0.046, 0.44, 3.3], "600 K": [0.0029, 0.029, 0.28, 2.4], "900 K": [0.002, 0.02, 0.2, 1.8]}}, "fermi_level_below_the_valence_band_top_eV": {"300 K": [-0.14, -0.08, -0.01, 0.07], "600 K": [-0.34, -0.23, -0.1, 0.03], "900 K": [-0.58, -0.4, -0.22, -0.04]}, "conductivity_mass_in_electron_masses": {"300 K": [2.4, 2.4, 2.4, 2.9], "600 K": [3.5, 3.6, 3.6, 4.1], "900 K": [5.1, 5.1, 5.1, 5.6]}, "seebeck_mass_in_electron_masses": {"300 K": [3.8, 3.8, 3.8, 3.8], "600 K": [4.2, 4.2, 4.3, 4.4], "900 K": [4.4, 4.4, 4.4, 4.4]}, "highest_power_factor_over_relaxation_time_1e10_W_per_m_K2_s": {"300 K": 12, "600 K": 25, "900 K": 29}, "doping_at_that_power_factor_per_cm3": {"300 K": 4e+20, "600 K": 1e+21, "900 K": 1e+21}, "seebeck_coefficient_at_that_power_factor_microvolt_per_K": {"300 K": 157, "600 K": 190, "900 K": 238}, "gap_of_these_bands_eV": 1.77}, "ground_state": {"method": "r²SCAN", "program": "dft", "energy_above_hull_meV_per_atom": 41, "magnetic_order": "none"}, "notes_on_the_results": {"notes": ["The bands have a gap of 1.77 eV, against a gap of 1.79 eV without spin–orbit coupling.", "Within 0.3 eV of their top, the valence bands have maxima at a point near k = (0.79, 0, −0.65) (2 valleys) and at the zone-boundary point k = (0.5, 0.5, 0) (2 valleys, 0.23 eV lower). Here k is in the reciprocal axes of the conventional cell. Valleys with a barrier of under 15 meV between them count as one.", "The highest power factor is sought among the dopings of 10¹⁷ to 10²¹ per cm³ that give the coefficient the carriers' own sign, and leave the Fermi level within 0.5 eV of the gap. At 600 and 900 K it is still rising at one of those limits."]}, "run_times": {"this_property": ["r²SCAN+SOC single point with band energies, 3 runs (11 atoms, 72 k-points): from 11 s (bands at 48 k-points) to 27 s (bands at 148 k-points) on 16 vCPUs (Intel Xeon), summing to 57 s.", "BoltzTraP2, band interpolation and Boltzmann transport (11 atoms, 7 bands, 244 irreducible k-points): 11 s on 4 vCPUs (Intel Xeon).", "BoltzTraP2, band interpolation and search for valleys (11 atoms, 7 bands, 244 irreducible k-points): 7 s on 4 vCPUs (Intel Xeon).", "Together these used 16 vCPU-minutes."]}}